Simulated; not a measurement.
{"formula": "PbTcF6", "space_group": "C2/m", "property": "magnetic ordering temperature, exchange couplings and magnons", "method": {"name": "r²SCAN fit to collinear orders' energies, with a classical Monte Carlo", "program": "The DFT code and UppASD 6.0.2", "known_error": "On insulators in our tests, it came within a quarter of the measured ordering temperature for 8 of 17, and was mostly too high."}, "notes": ["The couplings are from the energies of collinear orders, with the relaxed crystal held. 18 runs were made, in cells of up to 32 atoms. The k-meshes have 16 to 36 points.", "The magnons are from linear spin-wave theory without anisotropy.", "The Curie–Weiss temperature is much rougher than an ordering temperature, and can have the wrong sign where couplings compete.", "A coupling's neighbours are the number of such pairs that an atom of its first site has, on average.", "With the same couplings, quantum spins S would have mean-field and Curie–Weiss temperatures (S + 1)/S times as large as these classical ones.", "The values leave out spin–orbit coupling.", "The remaining notes are on the crystal's structure and ground state.", "With spin–orbit coupling a gap in r²SCAN is usually too narrow, so it needn't be nearer the real one than the gap without.", "r²SCAN can choose the wrong magnetic order, or give one to a crystal that really has none."], "caution": "The crystal's structure or ground state is in some doubt; see the notes after the results.", "values": {"neel_temperature_K": 2.3, "mean_field_temperature_K": 3.0, "curie_weiss_temperature_K": -3.9, "model_keeps_the_order": true, "magnon_bandwidth_meV": 0.59, "fastest_magnon_speed_km_per_s": 0.46, "slowest_magnon_speed_km_per_s": 0.23, "mean_spins_with_what_they_induce_μB": {"Tc": 3.0}, "chief_couplings": [{"pair": "Tc–Tc", "distance_Å": 5.76, "neighbours": 4, "spins": "parallel", "J_meV": -0.02}, {"pair": "Tc–Tc", "distance_Å": 5.82, "neighbours": 2, "spins": "opposed", "J_meV": -0.08}, {"pair": "Tc–Tc", "distance_Å": 6.04, "neighbours": 4, "spins": "opposed", "J_meV": -0.13}, {"pair": "Tc–Tc", "distance_Å": 6.22, "neighbours": 2, "spins": "parallel", "J_meV": -0.02}, {"pair": "Tc–Tc", "distance_Å": 8.17, "neighbours": 2, "spins": "opposed", "J_meV": -0.07}, {"pair": "Tc–Tc", "distance_Å": 8.52, "neighbours": 4, "spins": "opposed", "J_meV": -0.02}]}, "structure": {"cell": {"a": 9.702, "b": 6.224, "c": 5.819, "beta": 122.89}, "sites": [["Pb", "2a", 0, 0, 0], ["Tc", "2d", 0, 0.5, 0.5], ["F", "4i", 0.278, 0, 0.4206], ["F", "8j", 0.0644, 0.28, 0.7769]], "relaxed_in": "r²SCAN", "starting_structure": "a calculated one from the Alexandria database"}, "ground_state": {"method": "r²SCAN", "program": "dft", "energy_above_hull_meV_per_atom": 0, "magnetic_order": "antiferromagnetic"}, "notes_on_the_results": {"notes": ["They are fitted to E = −Σ J e·e over pairs of unit vectors, so a positive J favours parallel spins. There are 6 couplings, out to 8.5 Å, which take in those of longer bonds. The fit misses the energies by 0.00 meV per spin, where those energies span 0.89 meV per spin.", "All of one atom's couplings add up to: Tc +0.77 meV. In such a sum each counts as positive where it favours this order. In the model, parallel spins lie 0.89 meV per spin above this order, with the structure held.", "In the model this order is stable against every small turn, so no spiral, canting or other order lies lower.", "The remaining notes are on the crystal's structure and ground state.", "Without a U, the gap in r²SCAN of a compound with moments on an open d shell can be several times too narrow."]}, "run_times": {"this_property": ["r²SCAN single point, 6 runs (16 atoms, 36 k-points, spin-polarised): 15 to 24 s each on 4 vCPUs (Intel Xeon), summing to 2.1 min.", "r²SCAN single point, 12 runs (spin-polarised): from 4 s (16 atoms, 32 k-points) to 19 s (32 atoms, 18 k-points) on 16 vCPUs, summing to 2.4 min.", "UppASD, classical Heisenberg Monte Carlo temperature scan with the model's ground state and spin waves (2 spins and 18 couplings per cell, supercells of some thousands of spins): 14 s on 16 vCPUs (Intel Xeon).", "Together these used 50 vCPU-minutes."]}}